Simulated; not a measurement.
{"formula": "Pb2ReO5", "space_group": "P2/c", "property": "refractive index and optical absorption", "method": {"name": "r²SCAN by independent particles, moved to HSE06's gap, without excitons, local fields, phonons or spin–orbit coupling", "program": "dft", "known_error": "In our test on PbTe, whose gap spin–orbit coupling nearly closes, this method falsely made it a solar cell of 28% efficiency."}, "notes": ["Spin–orbit coupling, which is left out, may change the gap and this spectrum.", "The onsets share the error of HSE06's gap. In our one test on a magnet of a 4d or 5d metal HSE06's gap was about 2 eV wider than the measured one, and in 44 magnetic insulators of 3d metals it missed by 0.7 eV on average.", "The remaining notes are on the crystal's structure and ground state.", "The ground state's band edges weren't searched for again with spin–orbit coupling, so its gap with that may be too wide. The ground state's two gaps alone don't show whether spin–orbit coupling has inverted the bands.", "The magnetic orders were compared without spin–orbit coupling, which is strong on Re, and can change which is lowest.", "r²SCAN can choose the wrong magnetic order, or give one to a crystal that really has none."], "caution": "Some of these results are doubtful; see the notes after them.", "structure": {"cell": {"a": 7.43, "b": 5.735, "c": 10.798, "beta": 90.99}, "sites": [["Pb", "4g", 0.0833, 0.2492, 0.0863], ["Pb", "4g", 0.4017, 0.2488, 0.4223], ["Re", "4g", 0.2507, 0.2653, 0.748], ["O", "2e", 0, 0.8244, 0.25], ["O", "2f", 0.5, 0.6126, 0.25], ["O", "4g", 0.1852, 0.4263, 0.2943], ["O", "4g", 0.2055, 0.3937, 0.5716], ["O", "4g", 0.2836, 0.1465, 0.9091], ["O", "4g", 0.3236, 0.0057, 0.6692]], "relaxed_in": "r²SCAN", "starting_structure": "a calculated one from the Open Quantum Materials Database"}, "values": {"refractive_index_at_long_wavelengths": 3.12, "electronic_permittivity": 9.82, "refractive_index_at_589_nm": 2.22, "refractive_index_at_589_nm_by_polarisation": {"nearly perpendicular to the bc plane": 1.77, "at 4° from c": 2.24, "along b": 2.65}, "birefringence_at_long_wavelengths": 0.631, "birefringence_at_589_nm": 0.878, "abbe_number": null, "onset_of_direct_absorption_at_1_per_μm_eV": 1.27, "onset_above_band_gap_eV": 0.08, "onset_of_direct_absorption_at_10_per_μm_eV": 1.38, "direct_absorption_at_589_nm_per_μm": 23, "efficiency_of_an_ideal_solar_cell_0.5_μm_thick_by_direct_absorption_percent": 29.8}, "ground_state": {"method": "r²SCAN", "program": "dft", "energy_above_hull_meV_per_atom": 30, "magnetic_order": "antiferromagnetic"}, "notes_on_the_results": {"notes": ["Spin–orbit coupling takes much of r²SCAN's gap, so this spectrum, which lacks it, may be far from the real one.", "Every transition is moved up by 0.95 eV, which makes the least direct gap 1.27 eV, as in HSE06. The band gap in HSE06 is 1.19 eV, and without phonons nothing is absorbed between the two.", "The transition across r²SCAN's least direct gap is weak: its Kane energy 2|p|²/m is 0.04 eV, as a mean over polarisations. The first transition at that point whose mean Kane energy is 1 eV or more lies 2.22 eV higher.", "The polarisations' onsets lie close together: their spread, from where one reaches 1 per μm to where all do, is 0.04 eV.", "Up to 8 eV, the mean ε₂, smoothed by 0.1 eV, has peaks of 16 at 1.7 eV and 8.6 at 3.8 eV.", "Light of 589 nm lies above the direct gap, so the index there is the real part of a complex one, which we haven't tested and which can change fast with the wavelength. The mean index doesn't rise from 656 nm to 486, where it is 2.40 and 2.36, so it has no Abbe number.", "The mean indices, the absorption, its onsets and the efficiency are from n and k averaged over the three principal polarisations, whose permittivities are the eigenvalues of the complex tensor. The electronic permittivity is the mean of those eigenvalues in the static limit, and so needn't be the mean index squared. At 589 nm the three polarisations have indices of 1.77, 2.24 and 2.65, and coefficients 4πk/λ of 54, 6.4 and 9.2 per μm. Where the polarisations differ much, a real film or powder can be far from their mean, depending on its grains' size and orientation. Strong transitions at lower photon energies push at least one polarisation's ε₁ near or below zero there. Local fields and those transitions' lifetimes would move and weaken that resonance, so the values at this wavelength are only rough.", "Sunlight (AM1.5G) offers 40.7 mA/cm² above the band gap of 1.19 eV, of which a film 500 nm thick on a mirror, with no reflection at its front, absorbs 36.4 by direct transitions. With only the radiative loss of a perfect absorber with that gap, a film's efficiency would be 29.8%. That is as uncertain as the absorption near the edge.", "The shift exceeds the gap that it corrects, so the strength of the absorption near the edge is uncertain. Where that absorption is strong, the index is uncertain too, even at long wavelengths. In a magnet one shift for all transitions is crude, and those within an ion's own shell, which colour many such crystals, are missing. With Pb, spin–orbit coupling could lower the edge by anything from almost nothing to about 1.2 eV, and no value from this spectrum is corrected for that. If p, d or f levels of Pb and Re form a band edge, spin–orbit coupling mixes them, which can brighten a weak or forbidden transition, though not one that parity forbids.", "HSE06 can hold up moments and open a false gap in a compound of a 4d or 5d metal that is really a metal, as many ruthenates and molybdates are.", "The remaining notes are on the crystal's structure and ground state.", "The crystal's relaxation began in space group C2/c with 16 atoms in the primitive cell, and didn't keep that symmetry.", "Without a U, the gap in r²SCAN of a compound with moments on an open d shell can be several times too narrow."]}, "run_times": {"this_property": ["HSE06 single point with band energies (64 atoms, 9 k-points, bands at 2 k-points, spin-polarised): 3.0 min on 32 vCPUs (Intel Xeon).", "r²SCAN single point with independent-particle optics (64 atoms, 120 k-points, 526 bands, k·p interpolation between the k-points, spin-polarised): 5.6 min on 16 vCPUs (AMD EPYC).", "r²SCAN single point with independent-particle optics (64 atoms, 120 k-points, 1 k-point for the optics, 113 empty bands, spin-polarised): 9.0 min on 16 vCPUs (AMD EPYC).", "Together these used 5.5 vCPU-hours."]}}